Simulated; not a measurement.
{"material": "P6₃/mmc AlTi₄N₃(0001) on P4/nmm TaMoN(001)", "family": "joints between two conductors", "design": {"substrate": "TaMoN", "film": "AlTi4N3", "fit": 1}, "method": "One abrupt interface between two stoichiometric slabs in vacuum, at 0 K, with the film strained to the substrate. Indices are on the axes of each space group's standard setting. Each crystal was relaxed beforehand in r²SCAN+rVV10 in VASP. The learned potential PET-MAD ranked its faces and endings, and with D3 chose the arrangement, and but for magnetic metals and some other magnets set the film's thinning and inner displacements and each slab's far face, which DFT holds as they are. r²SCAN+rVV10 in our DFT code (PAW, 480 eV, dipole correction) relaxed up to 6 Å on each side of the interface, and the same atoms of each slab alone, for up to three pairs of endings. The values are those of the pair with the highest work of separation less the cost of its two cuts, which is the potential's less what the bare slabs gain in DFT.", "check_against_measurements": {"summary": "The works were compared with published values for 30 pairs. The 6 pairs of solid elements, whose values rest on estimated surface energies, were 0.27 J/m² off (root mean square), but the 24 of a metal on a carbide, nitride or boride, mostly measured as liquid drops and then raised by 28% (the median by which the solid metals' calculated surface energies exceed their liquids' measured surface tensions), were 1.3 J/m² too high on average, and their differences hardly beat predicting none (1.15 against 1.26 J/m²). The work functions of 41 faces, nearly all of elements, were 0.31 eV off, and 0.11 eV too low on average. Works between other compounds, and the distance, are unchecked. About a fifth of the library was added after this comparison: most of its magnets, ordered alloys and semimetals, every crystal of over 24 atoms, and those with Pr, Nd or a noble gas.", "properties": {"work of separation": {"bar": "missed, with an error in a change of 1.18 J/m², against a bar of 0.45 and 1.44 for predicting no change", "least_change_taken_as_resolved": "1.45 J/m²"}, "contact potential": {"bar": "missed, with an error in a change of 0.41 eV, against a bar of 0.30 and 0.82 for predicting no change", "least_change_taken_as_resolved": "0.45 eV"}}}, "warnings": ["Nothing tests how far the two crystals would react in time, or whether this interface could be grown. Other faces, endings or oxygen contents can give very different values."], "substrate": {"formula": "TaMoN", "space_group": "P4/nmm", "lattice_lengths_A": [3.072, 3.072, 7.81], "face": "(001)", "cells_in_the_ending": 1, "outer_planes_before_relaxing": "N, Ta at 0.3 Å, Mo at 2.2 Å", "on_the_relaxed_bare_face": "each element's outermost atom lies at a depth of 0.0 Å for N, 0.4 Å for Ta and 2.2 Å for Mo", "bare_work_function_eV": 2.72}, "film": {"formula": "AlTi4N3", "space_group": "P6_3/mmc", "lattice_lengths_A": [2.978, 2.978, 23.392], "face": "(0001)", "cells_in_the_ending": 1, "outer_planes_before_relaxing": "Ti, N at 1.2 Å, Ti at 2.4 Å", "on_the_relaxed_bare_face": "each element's outermost atom lies at a depth of 0.0 Å for Ti, 1.1 Å for N and 9.3 Å for Al", "note": "The lattice lengths are the unstrained crystal's, and the bare levels the strained film's.", "bare_work_function_eV": 4.89}, "fit": "6 cells of AlTi₄N₃(0001) on 5 of TaMoN(001), with [11-20] along [100], in 47.2 Å² and 108 atoms; the film is strained by +3.1% and −0.8% in the plane and −0.6% along its normal", "values": {"work_of_separation_J_per_m2": 3.31, "shortest_distance_across_A": 2.12, "contact_potential_eV": 2.17}, "standard_errors": {}, "definitions": {"work_of_separation_J_per_m2": "The energy to part the interface into two relaxed slabs, with the film still strained.", "shortest_distance_across_A": "The shortest distance between an atom of the substrate and one of the film.", "contact_potential_eV": "The film's work function less the substrate's, on the bare faces that join."}, "search": ["the learned potential PET-MAD, with D3's dispersion, relaxed 32 placings of 2 pairs of endings, and has a work of separation of 3.76 J/m² for this one", "TaMoN ends, before relaxing and in one cell of its face, in N, Ta at 0.3 Å, Mo at 2.2 Å", "AlTi₄N₃ ends, before relaxing and in one cell of its face, in Ti, N at 1.2 Å, Ti at 2.4 Å"], "other_endings": [], "bonding": "shortest distance across 2.12 Å (Ti–N, the film's atom first); contacts within 1.17 times their covalent radii and 0.7 Å of both atoms' shortest: Ti–N 21.2 per nm² at 2.12–2.54 Å, Ti–Ta 12.7 per nm² at 2.63–2.86 Å", "structure": {"cell_A": [[3.072, 0.0, 0.0], [0.0, 15.359, 0.0], [0.0, 0.0, 38.4]], "symbols": "N Ta Mo Mo Ta N N Ta Mo Mo Ta N N Ta Mo Mo Ta N N Ta Mo Mo Ta N N Ta Mo Mo Ta N N Ta Mo Mo Ta N N Ta Mo Mo Ta N N Ta Mo Mo Ta N N Ta Mo Mo Ta N N Ta Mo Mo Ta N Al Ti N Ti N Ti N Ti Al Ti N Ti N Ti N Ti Al Ti N Ti N Ti N Ti Al Ti N Ti N Ti N Ti Al Ti N Ti N Ti N Ti Al Ti N Ti N Ti N Ti", "substrate_atoms": 60, "positions_from_the_learned_potential_A": [[3.07, 1.53, 6.7], [1.53, 15.35, 7.06], [3.07, 1.53, 8.9], [1.53, 15.36, 10.38], [0.0, 1.54, 12.22], [1.54, 0.0, 12.55], [0.0, 1.54, 14.47], [1.54, 0.0, 14.81], [3.07, 1.54, 16.62], [1.53, 0.01, 18.05], [3.07, 1.56, 19.9], [1.53, 0.09, 20.21], [3.07, 4.6, 6.7], [1.53, 3.07, 7.06], [3.07, 4.6, 8.9], [1.53, 3.07, 10.38], [0.0, 4.61, 12.22], [1.54, 3.07, 12.55], [0.0, 4.61, 14.47], [1.54, 3.07, 14.81], [3.07, 4.6, 16.62], [1.53, 3.07, 18.11], [3.07, 4.6, 19.89], [1.53, 3.07, 20.4], [3.07, 7.67, 6.7], [1.53, 6.14, 7.06], [3.07, 7.68, 8.9], [1.53, 6.14, 10.38], [0.0, 7.68, 12.22], [1.54, 6.14, 12.55], [0.0, 7.68, 14.47], [1.54, 6.14, 14.81], [3.07, 7.72, 16.65], [1.53, 6.14, 18.05], [3.07, 7.57, 19.94], [1.53, 6.07, 20.22], [3.07, 10.74, 6.7], [1.53, 9.21, 7.06], [3.07, 10.75, 8.9], [1.53, 9.21, 10.38], [0.0, 10.75, 12.22], [1.54, 9.22, 12.55], [0.0, 10.75, 14.47], [1.54, 9.22, 14.81], [3.07, 10.75, 16.7], [1.53, 9.23, 18.24], [3.07, 10.74, 20.07], [1.53, 9.15, 20.72], [3.07, 13.82, 6.7], [1.53, 12.28, 7.06], [3.07, 13.82, 8.9], [1.53, 12.28, 10.38], [0.0, 13.82, 12.22], [1.54, 12.29, 12.55], [0.0, 13.82, 14.47], [1.54, 12.29, 14.81], [3.07, 13.78, 16.65], [1.53, 12.28, 18.24], [3.07, 13.95, 19.94], [1.53, 12.33, 20.64], [1.54, 2.34, 31.7], [0.0, 3.16, 29.49], [0.0, 1.45, 28.35], [1.53, 2.29, 27.16], [0.0, 3.14, 25.89], [3.07, 1.42, 24.62], [1.54, 2.23, 23.4], [3.07, 3.1, 22.29], [0.01, 15.14, 31.7], [1.54, 0.6, 29.49], [1.54, 14.25, 28.35], [3.07, 15.09, 27.16], [1.54, 0.59, 25.91], [1.53, 14.23, 24.71], [3.07, 15.0, 23.5], [1.53, 0.38, 22.26], [1.54, 12.58, 31.7], [0.0, 13.4, 29.49], [0.0, 11.69, 28.35], [1.53, 12.53, 27.16], [0.0, 13.39, 25.96], [3.07, 11.66, 24.77], [1.54, 12.48, 23.61], [3.07, 13.16, 22.46], [0.01, 10.02, 31.7], [1.54, 10.84, 29.49], [1.54, 9.13, 28.35], [3.07, 9.97, 27.16], [1.54, 10.82, 25.98], [1.53, 9.1, 24.76], [0.0, 9.99, 23.63], [1.53, 10.78, 22.44], [1.54, 7.46, 31.7], [0.0, 8.28, 29.49], [0.0, 6.57, 28.35], [1.53, 7.41, 27.16], [0.0, 8.24, 25.95], [3.07, 6.55, 24.66], [1.53, 7.44, 23.49], [3.07, 8.4, 22.45], [0.01, 4.9, 31.7], [1.54, 5.72, 29.49], [1.54, 4.01, 28.35], [3.07, 4.85, 27.16], [1.54, 5.69, 25.91], [1.53, 3.99, 24.63], [3.07, 4.86, 23.47], [1.53, 5.78, 22.27]], "relaxed_positions_A": [[3.07, 1.53, 6.7], [1.53, 15.35, 7.06], [3.07, 1.53, 8.9], [1.53, 15.36, 10.38], [0.0, 1.54, 12.22], [1.54, 0.0, 12.55], [0.0, 1.54, 14.47], [1.54, 0.0, 14.81], [3.07, 1.54, 16.63], [1.54, 0.01, 18.07], [3.07, 1.56, 19.93], [1.54, 0.09, 20.23], [3.07, 4.6, 6.7], [1.53, 3.07, 7.06], [3.07, 4.6, 8.9], [1.53, 3.07, 10.38], [0.0, 4.61, 12.22], [1.54, 3.07, 12.55], [0.0, 4.61, 14.47], [1.54, 3.07, 14.81], [3.07, 4.61, 16.63], [1.54, 3.07, 18.12], [3.07, 4.6, 19.92], [1.54, 3.07, 20.42], [3.07, 7.67, 6.7], [1.53, 6.14, 7.06], [3.07, 7.68, 8.9], [1.53, 6.14, 10.38], [0.0, 7.68, 12.22], [1.54, 6.14, 12.55], [0.0, 7.68, 14.47], [1.54, 6.14, 14.81], [3.07, 7.72, 16.66], [1.54, 6.14, 18.07], [3.07, 7.56, 19.99], [1.54, 6.07, 20.24], [3.07, 10.74, 6.7], [1.53, 9.21, 7.06], [3.07, 10.75, 8.9], [1.53, 9.21, 10.38], [0.0, 10.75, 12.22], [1.54, 9.22, 12.55], [0.0, 10.75, 14.47], [1.54, 9.22, 14.81], [3.07, 10.75, 16.7], [1.54, 9.22, 18.27], [3.07, 10.76, 20.12], [1.54, 9.15, 20.74], [3.07, 13.82, 6.7], [1.53, 12.28, 7.06], [3.07, 13.82, 8.9], [1.53, 12.28, 10.38], [0.0, 13.82, 12.22], [1.54, 12.29, 12.55], [0.0, 13.82, 14.47], [1.54, 12.29, 14.81], [3.07, 13.79, 16.66], [1.54, 12.28, 18.26], [3.07, 13.95, 19.99], [1.54, 12.34, 20.64], [1.54, 2.32, 31.78], [0.0, 3.14, 29.57], [0.0, 1.42, 28.43], [1.53, 2.27, 27.24], [-0.0, 3.12, 25.96], [3.07, 1.41, 24.69], [1.54, 2.22, 23.46], [3.07, 3.1, 22.34], [0.01, 15.12, 31.78], [1.54, 0.58, 29.57], [1.54, 14.22, 28.43], [3.07, 15.07, 27.24], [1.54, 0.57, 25.98], [1.54, 14.23, 24.76], [3.07, 15.0, 23.56], [1.54, 0.38, 22.33], [1.54, 12.56, 31.78], [0.0, 13.38, 29.57], [0.0, 11.66, 28.43], [1.53, 12.51, 27.24], [-0.0, 13.37, 26.03], [3.07, 11.64, 24.82], [1.54, 12.46, 23.66], [3.07, 13.15, 22.49], [0.01, 10.0, 31.78], [1.54, 10.82, 29.57], [1.54, 9.1, 28.43], [3.07, 9.95, 27.24], [1.54, 10.8, 26.05], [1.54, 9.09, 24.82], [-0.0, 9.97, 23.7], [1.54, 10.78, 22.49], [1.54, 7.44, 31.78], [0.0, 8.26, 29.57], [0.0, 6.54, 28.43], [1.53, 7.39, 27.24], [-0.0, 8.22, 26.02], [3.07, 6.54, 24.73], [1.54, 7.43, 23.54], [3.07, 8.41, 22.48], [0.01, 4.88, 31.78], [1.54, 5.7, 29.57], [1.54, 3.98, 28.43], [3.07, 4.83, 27.24], [1.54, 5.68, 25.98], [1.54, 4.0, 24.69], [3.07, 4.86, 23.54], [1.54, 5.77, 22.34]], "largest_force_eV_per_A": 0.043}, "run_times": ["structure search with the learned potential PET-MAD and D3 (108 atoms): 136 s on 16 vCPUs (AMD EPYC).", "r²SCAN+rVV10 relaxation of a slab in our DFT code, 3 runs (48 to 108 atoms): 118 to 308 s each on 16 vCPUs (Intel Xeon).", "r²SCAN+rVV10 single point of a slab in our DFT code, 3 runs (48 to 108 atoms): 56 to 330 s each on 16 vCPUs (Intel Xeon)."]}